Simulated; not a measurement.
{"material": "amorphous La₁O₁.₂₉N₀.₁₄ on 4H-SiC", "family": "amorphous insulators on GaN and silicon carbide", "design": {"channel": "4H-SiC", "host": "La", "guest": "La", "share": 0.1, "nitrogen": 0.1}, "what": "one periodic stack of amorphous La₁O₁.₂₉N₀.₁₄ and 4H-SiC(0001), with two interfaces", "formula": "La34C120H24N6O54Si120", "method": "Quenched from the melt with the learned potential PET-MAD, and partly relaxed in r²SCAN with the channel's inner planes held. The barriers use this stack's line-up, HSE06 edges for the channel, and dielectric-dependent PBE0 edges for the vibrating glass. The channel is two mirrored halves, whose backs are capped with hydrogen and face each other across a gap.", "check_against_measurements": {"summary": "Barriers for holes were compared with 18 photoemission values from three groups, mostly of simple oxides on GaN. A change of insulator within one group's values was 0.63 eV off, against 1.03 eV for predicting no change, but among the metal oxides alone it was hardly better than predicting no change. Barriers for electrons failed the same check (1.6 eV off, no better than no change), and oxynitrides, the interface's own dipole and the other properties are unchecked.", "properties": {"barrier for holes": {"bar": "missed, with an error in a change of 0.63 eV, where 0.5 was allowed and predicting no change gives 1.03", "least_change_taken_as_resolved": "0.65 eV"}}, "failed": {"barrier for electrons": "an error in a change of 1.63 eV, against a bar of 0.50 and 1.60 for predicting no change"}}, "known_limit": "Against 12 measured cases on GaN and SiC, ten of this method's conduction edges were within about 0.8 eV, as often high as low. MgO's was about 3 eV too low, and that of an oxide of Al and Ti 1.5 eV too high. So a change in the barrier for electrons between insulators was no better than predicting none.", "caveats": ["By our own rule, a cell is partly crystallised if its cations' strongest Bragg peak is over half a perfect crystal's. Glassy ones have 0.15 to 0.4 of it, and some lie between.", "The hybrid's gaps of these glasses can miss those of real films by about 2 eV either way. Silica's is 9.9 eV against a measured 8.9 (Afanas'ev and Stesmans, 2000), and MgO's barriers on GaN are 2.3 eV for holes and 0.1 for electrons, against a measured 1.2 and 2.8 (Supardan and colleagues, 2019)."], "quench_ps": 13.8, "partly_crystallised": false, "strongest_bragg_peak_of_the_cations": 0.304, "barriers_ev": {"electrons": -0.014, "holes": 0.794}, "r2scan_gap_at_one_k_point_ev": 1.383, "largest_force_left_ev_angstrom": 0.055, "structure_from_learned_potential": {"lattice_angstrom": [[9.228, 5.328, 0.0], [-9.228, 5.328, 0.0], [0.0, 0.0, 45.977]], "sites_fractional": [["Si", 0.9979, 0.498, 0.5902], ["Si", 0.1612, 0.8297, 0.5965], ["Si", 0.9985, 0.9975, 0.597], ["Si", 0.1682, 0.3391, 0.596], ["Si", 0.328, 0.6642, 0.5955], ["Si", 0.3335, 0.1684, 0.5984], ["Si", 0.4986, 0.5046, 0.5965], ["Si", 0.6686, 0.8333, 0.598], ["Si", 0.5003, 0.9968, 0.5984], ["Si", 0.6685, 0.3289, 0.5976], ["Si", 0.8303, 0.6622, 0.5959], ["Si", 0.8373, 0.1654, 0.5958], ["C", 0.1647, 0.6672, 0.5809], ["C", 0.3326, 0.9992, 0.5842], ["C", 0.1667, 0.1677, 0.5836], ["C", 0.3331, 0.5015, 0.5814], ["C", 0.4996, 0.8314, 0.5834], ["C", 0.5015, 0.3345, 0.5841], ["C", 0.6667, 0.6674, 0.5825], ["C", 0.8333, 0.9979, 0.5824], ["C", 0.6668, 0.1631, 0.5832], ["C", 0.8294, 0.4961, 0.5815], ["C", 0.9973, 0.831, 0.5824], ["C", 0.0001, 0.332, 0.5809], ["Si", 0.1665, 0.6671, 0.5404], ["Si", 0.3334, 0.0002, 0.5424], ["Si", 0.1669, 0.1668, 0.5421], ["Si", 0.3336, 0.5003, 0.5411], ["Si", 0.5004, 0.8334, 0.542], ["Si", 0.5001, 0.3333, 0.5423], ["Si", 0.6666, 0.6672, 0.5416], ["Si", 0.833, 0.9991, 0.5416], ["Si", 0.6661, 0.1656, 0.5419], ["Si", 0.8321, 0.4991, 0.5407], ["Si", 0.9995, 0.8332, 0.5415], ["Si", 1.0, 0.3328, 0.5404], ["C", 0.1667, 0.5, 0.5277], ["C", 0.3333, 0.8333, 0.5277], ["C", 0.1667, 1.0, 0.5277], ["C", 0.3333, 0.3333, 0.5277], ["C", 0.5, 0.6667, 0.5277], ["C", 0.5, 0.1667, 0.5277], ["C", 0.6667, 0.5, 0.5277], ["C", 0.8333, 0.8333, 0.5277], ["C", 0.6667, 1.0, 0.5277], ["C", 0.8333, 0.3333, 0.5277], ["C", 0.0, 0.6667, 0.5277], ["C", 0.0, 0.1667, 0.5277], ["Si", 0.1667, 0.5, 0.4865], ["Si", 0.3333, 0.8333, 0.4865], ["Si", 0.1667, 1.0, 0.4865], ["Si", 0.3333, 0.3333, 0.4865], ["Si", 0.5, 0.6667, 0.4865], ["Si", 0.5, 0.1667, 0.4865], ["Si", 0.6667, 0.5, 0.4865], ["Si", 0.8333, 0.8333, 0.4865], ["Si", 0.6667, 1.0, 0.4865], ["Si", 0.8333, 0.3333, 0.4865], ["Si", 0.0, 0.6667, 0.4865], ["Si", 0.0, 0.1667, 0.4865], ["C", 0.1667, 0.6667, 0.4728], ["C", 0.3333, 0.0, 0.4728], ["C", 0.1667, 0.1667, 0.4728], ["C", 0.3333, 0.5, 0.4728], ["C", 0.5, 0.8333, 0.4728], ["C", 0.5, 0.3333, 0.4728], ["C", 0.6667, 0.6667, 0.4728], ["C", 0.8333, 0.0, 0.4728], ["C", 0.6667, 0.1667, 0.4728], ["C", 0.8333, 0.5, 0.4728], ["C", 0.0, 0.8333, 0.4728], ["C", 0.0, 0.3333, 0.4728], ["Si", 0.1667, 0.6667, 0.4317], ["Si", 0.3333, 0.0, 0.4317], ["Si", 0.1667, 0.1667, 0.4317], ["Si", 0.3333, 0.5, 0.4317], ["Si", 0.5, 0.8333, 0.4317], ["Si", 0.5, 0.3333, 0.4317], ["Si", 0.6667, 0.6667, 0.4317], ["Si", 0.8333, 0.0, 0.4317], ["Si", 0.6667, 0.1667, 0.4317], ["Si", 0.8333, 0.5, 0.4317], ["Si", 0.0, 0.8333, 0.4317], ["Si", 0.0, 0.3333, 0.4317], ["C", 1.0, 0.5, 0.4182], ["C", 0.1667, 0.8333, 0.4182], ["C", 0.0, 0.0, 0.4182], ["C", 0.1667, 0.3333, 0.4182], ["C", 0.3333, 0.6667, 0.4182], ["C", 0.3333, 0.1667, 0.4182], ["C", 0.5, 0.5, 0.4182], ["C", 0.6667, 0.8333, 0.4182], ["C", 0.5, 1.0, 0.4182], ["C", 0.6667, 0.3333, 0.4182], ["C", 0.8333, 0.6667, 0.4182], ["C", 0.8333, 0.1667, 0.4182], ["Si", 1.0, 0.5, 0.377], ["Si", 0.1667, 0.8333, 0.377], ["Si", 0.0, 0.0, 0.377], ["Si", 0.1667, 0.3333, 0.377], ["Si", 0.3333, 0.6667, 0.377], ["Si", 0.3333, 0.1667, 0.377], ["Si", 0.5, 0.5, 0.377], ["Si", 0.6667, 0.8333, 0.377], ["Si", 0.5, 1.0, 0.377], ["Si", 0.6667, 0.3333, 0.377], ["Si", 0.8333, 0.6667, 0.377], ["Si", 0.8333, 0.1667, 0.377], ["C", 0.1667, 0.6667, 0.3633], ["C", 0.3333, 0.0, 0.3633], ["C", 0.1667, 0.1667, 0.3633], ["C", 0.3333, 0.5, 0.3633], ["C", 0.5, 0.8333, 0.3633], ["C", 0.5, 0.3333, 0.3633], ["C", 0.6667, 0.6667, 0.3633], ["C", 0.8333, 0.0, 0.3633], ["C", 0.6667, 0.1667, 0.3633], ["C", 0.8333, 0.5, 0.3633], ["C", 0.0, 0.8333, 0.3633], ["C", 0.0, 0.3333, 0.3633], ["H", 0.1667, 0.6667, 0.34], ["H", 0.3333, 0.0, 0.34], ["H", 0.1667, 0.1667, 0.34], ["H", 0.3333, 0.5, 0.34], ["H", 0.5, 0.8333, 0.34], ["H", 0.5, 0.3333, 0.34], ["H", 0.6667, 0.6667, 0.34], ["H", 0.8333, 0.0, 0.34], ["H", 0.6667, 0.1667, 0.34], ["H", 0.8333, 0.5, 0.34], ["H", 0.0, 0.8333, 0.34], ["H", 0.0, 0.3333, 0.34], ["Si", 0.9943, 0.4914, 0.0005], ["Si", 0.1678, 0.8268, 0.9969], ["Si", 0.002, 0.9987, 0.9959], ["Si", 0.1715, 0.3339, 0.9997], ["Si", 0.334, 0.6643, 0.9977], ["Si", 0.3391, 0.1743, 0.9991], ["Si", 0.5098, 0.5081, 0.0009], ["Si", 0.6673, 0.8369, 0.9996], ["Si", 0.5, 0.0052, 0.9989], ["Si", 0.6681, 0.3355, 0.005], ["Si", 0.8373, 0.6647, 0.9997], ["Si", 0.8321, 0.1658, 0.9996], ["C", 0.1658, 0.6609, 0.0126], ["C", 0.3327, 0.0016, 0.0123], ["C", 0.1681, 0.1658, 0.0127], ["C", 0.3378, 0.502, 0.0133], ["C", 0.4983, 0.835, 0.0124], ["C", 0.5019, 0.3373, 0.0147], ["C", 0.6735, 0.6731, 0.0141], ["C", 0.836, 0.0011, 0.0126], ["C", 0.6672, 0.1663, 0.0144], ["C", 0.8351, 0.5004, 0.0153], ["C", 0.0036, 0.8334, 0.0122], ["C", 0.001, 0.3295, 0.0137], ["Si", 0.1667, 0.6659, 0.0539], ["Si", 0.3324, 0.9998, 0.0538], ["Si", 0.1663, 0.1656, 0.0539], ["Si", 0.3339, 0.5007, 0.0544], ["Si", 0.4991, 0.8334, 0.054], ["Si", 0.4999, 0.3337, 0.0555], ["Si", 0.6683, 0.6685, 0.0548], ["Si", 0.8345, 0.0001, 0.054], ["Si", 0.6666, 0.1663, 0.0553], ["Si", 0.8339, 0.5005, 0.0557], ["Si", 0.0011, 0.8341, 0.0536], ["Si", 0.0004, 0.3324, 0.0546], ["C", 0.1667, 0.5, 0.0683], ["C", 0.3333, 0.8333, 0.0683], ["C", 0.1667, 1.0, 0.0683], ["C", 0.3333, 0.3333, 0.0683], ["C", 0.5, 0.6667, 0.0683], ["C", 0.5, 0.1667, 0.0683], ["C", 0.6667, 0.5, 0.0683], ["C", 0.8333, 0.8333, 0.0683], ["C", 0.6667, 1.0, 0.0683], ["C", 0.8333, 0.3333, 0.0683], ["C", 0.0, 0.6667, 0.0683], ["C", 0.0, 0.1667, 0.0683], ["Si", 0.1667, 0.5, 0.1095], ["Si", 0.3333, 0.8333, 0.1095], ["Si", 0.1667, 1.0, 0.1095], ["Si", 0.3333, 0.3333, 0.1095], ["Si", 0.5, 0.6667, 0.1095], ["Si", 0.5, 0.1667, 0.1095], ["Si", 0.6667, 0.5, 0.1095], ["Si", 0.8333, 0.8333, 0.1095], ["Si", 0.6667, 1.0, 0.1095], ["Si", 0.8333, 0.3333, 0.1095], ["Si", 0.0, 0.6667, 0.1095], ["Si", 0.0, 0.1667, 0.1095], ["C", 0.1667, 0.6667, 0.1232], ["C", 0.3333, 0.0, 0.1232], ["C", 0.1667, 0.1667, 0.1232], ["C", 0.3333, 0.5, 0.1232], ["C", 0.5, 0.8333, 0.1232], ["C", 0.5, 0.3333, 0.1232], ["C", 0.6667, 0.6667, 0.1232], ["C", 0.8333, 0.0, 0.1232], ["C", 0.6667, 0.1667, 0.1232], ["C", 0.8333, 0.5, 0.1232], ["C", 0.0, 0.8333, 0.1232], ["C", 0.0, 0.3333, 0.1232], ["Si", 0.1667, 0.6667, 0.1643], ["Si", 0.3333, 0.0, 0.1643], ["Si", 0.1667, 0.1667, 0.1643], ["Si", 0.3333, 0.5, 0.1643], ["Si", 0.5, 0.8333, 0.1643], ["Si", 0.5, 0.3333, 0.1643], ["Si", 0.6667, 0.6667, 0.1643], ["Si", 0.8333, 0.0, 0.1643], ["Si", 0.6667, 0.1667, 0.1643], ["Si", 0.8333, 0.5, 0.1643], ["Si", 0.0, 0.8333, 0.1643], ["Si", 0.0, 0.3333, 0.1643], ["C", 1.0, 0.5, 0.1779], ["C", 0.1667, 0.8333, 0.1779], ["C", 0.0, 0.0, 0.1779], ["C", 0.1667, 0.3333, 0.1779], ["C", 0.3333, 0.6667, 0.1779], ["C", 0.3333, 0.1667, 0.1779], ["C", 0.5, 0.5, 0.1779], ["C", 0.6667, 0.8333, 0.1779], ["C", 0.5, 1.0, 0.1779], ["C", 0.6667, 0.3333, 0.1779], ["C", 0.8333, 0.6667, 0.1779], ["C", 0.8333, 0.1667, 0.1779], ["Si", 1.0, 0.5, 0.2191], ["Si", 0.1667, 0.8333, 0.2191], ["Si", 0.0, 0.0, 0.2191], ["Si", 0.1667, 0.3333, 0.2191], ["Si", 0.3333, 0.6667, 0.2191], ["Si", 0.3333, 0.1667, 0.2191], ["Si", 0.5, 0.5, 0.2191], ["Si", 0.6667, 0.8333, 0.2191], ["Si", 0.5, 1.0, 0.2191], ["Si", 0.6667, 0.3333, 0.2191], ["Si", 0.8333, 0.6667, 0.2191], ["Si", 0.8333, 0.1667, 0.2191], ["C", 0.1667, 0.6667, 0.2328], ["C", 0.3333, 0.0, 0.2328], ["C", 0.1667, 0.1667, 0.2328], ["C", 0.3333, 0.5, 0.2328], ["C", 0.5, 0.8333, 0.2328], ["C", 0.5, 0.3333, 0.2328], ["C", 0.6667, 0.6667, 0.2328], ["C", 0.8333, 0.0, 0.2328], ["C", 0.6667, 0.1667, 0.2328], ["C", 0.8333, 0.5, 0.2328], ["C", 0.0, 0.8333, 0.2328], ["C", 0.0, 0.3333, 0.2328], ["H", 0.1667, 0.6667, 0.256], ["H", 0.3333, 0.0, 0.256], ["H", 0.1667, 0.1667, 0.256], ["H", 0.3333, 0.5, 0.256], ["H", 0.5, 0.8333, 0.256], ["H", 0.5, 0.3333, 0.256], ["H", 0.6667, 0.6667, 0.256], ["H", 0.8333, 0.0, 0.256], ["H", 0.6667, 0.1667, 0.256], ["H", 0.8333, 0.5, 0.256], ["H", 0.0, 0.8333, 0.256], ["H", 0.0, 0.3333, 0.256], ["La", 0.2093, 0.0053, 0.9359], ["O", 0.5725, 0.0816, 0.8999], ["O", 0.3467, 0.235, 0.8255], ["O", 0.1793, 0.3377, 0.9643], ["La", 0.5135, 0.0807, 0.7354], ["O", 0.5823, 0.9349, 0.6984], ["La", 0.3955, 0.4389, 0.929], ["O", 0.2361, 0.7317, 0.6877], ["O", 0.8155, 0.1679, 0.9641], ["La", 0.8838, 0.4441, 0.799], ["N", 0.8792, 0.3625, 0.8995], ["O", 0.1475, 0.8115, 0.6316], ["O", 0.4922, 0.5184, 0.6316], ["O", 0.5917, 0.6367, 0.697], ["N", 0.2113, 0.3581, 0.762], ["O", 0.9215, 0.265, 0.8199], ["La", 0.698, 0.0566, 0.7982], ["La", 0.4266, 0.4078, 0.7348], ["O", 0.7533, 0.2306, 0.7601], ["La", 0.0973, 0.2043, 0.8075], ["O", 0.9537, 0.7509, 0.8921], ["O", 0.5282, 0.8966, 0.7653], ["O", 0.5256, 0.6175, 0.766], ["O", 0.103, 0.9591, 0.6884], ["La", 0.8452, 0.8029, 0.7935], ["O", 0.3111, 0.2987, 0.6928], ["O", 0.3395, 0.5543, 0.8267], ["O", 0.6814, 0.3043, 0.8401], ["La", 0.7906, 0.7731, 0.9332], ["La", 0.1153, 0.6018, 0.9322], ["La", 0.0953, 0.1921, 0.6652], ["N", 0.9031, 0.8141, 0.7427], ["O", 0.5348, 0.522, 0.9661], ["O", 0.8945, 0.0522, 0.7746], ["N", 0.0678, 0.9514, 0.8157], ["O", 0.4614, 0.2489, 0.7645], ["La", 0.7832, 0.1594, 0.8693], ["La", 0.8695, 0.7944, 0.6682], ["O", 0.8603, 0.1738, 0.6305], ["La", 0.537, 0.7271, 0.859], ["O", 0.3025, 0.6576, 0.6302], ["La", 0.7198, 0.1452, 0.6685], ["La", 0.9734, 0.9605, 0.8657], ["O", 0.3365, 0.1748, 0.6343], ["O", 0.8359, 0.6434, 0.9649], ["O", 0.2955, 0.7182, 0.8874], ["La", 0.0632, 0.715, 0.7269], ["O", 0.7602, 0.5558, 0.7917], ["La", 0.0834, 0.0419, 0.7342], ["La", 0.6847, 0.8359, 0.7319], ["N", 0.0014, 0.9987, 0.9583], ["La", 0.4726, 0.725, 0.6654], ["O", 0.9095, 0.0703, 0.7069], ["La", 0.4571, 0.1832, 0.8669], ["La", 0.5244, 0.4498, 0.8064], ["La", 0.6856, 0.2793, 0.9379], ["La", 0.7945, 0.5169, 0.8725], ["La", 0.3039, 0.9691, 0.6666], ["O", 0.22, 0.0221, 0.8834], ["O", 0.3611, 0.2019, 0.9638], ["O", 0.6481, 0.6031, 0.8457], ["O", 0.1648, 0.3596, 0.6306], ["O", 0.5723, 0.3681, 0.9034], ["O", 0.0507, 0.2022, 0.8625], ["O", 0.9965, 0.9907, 0.6323], ["O", 0.5348, 0.1868, 0.6903], ["O", 0.3357, 0.6588, 0.9616], ["La", 0.3115, 0.6121, 0.7786], ["O", 0.0683, 0.5442, 0.7607], ["O", 0.2563, 0.9477, 0.7451], ["La", 0.133, 0.4502, 0.8635], ["O", 0.7374, 0.9208, 0.8344], ["O", 0.5042, 0.993, 0.6341], ["O", 0.1876, 0.4248, 0.9091], ["O", 0.8195, 0.9875, 0.9003], ["La", 0.9906, 0.1994, 0.932], ["N", 0.175, 0.8118, 0.96], ["O", 0.9198, 0.6222, 0.6868], ["O", 0.9722, 0.3485, 0.6875], ["O", 0.402, 0.9654, 0.8323], ["O", 0.0155, 0.5785, 0.8421], ["O", 0.6608, 0.8412, 0.964], ["O", 0.8254, 0.643, 0.6307], ["La", 0.9751, 0.2977, 0.7365], ["O", 0.9618, 0.4608, 0.9657], ["La", 0.5035, 0.8624, 0.9301], ["La", 0.5382, 0.3856, 0.6636], ["La", 0.3044, 0.0377, 0.7954], ["O", 0.6802, 0.3249, 0.633], ["O", 0.6731, 0.8334, 0.6336], ["La", 0.1878, 0.8101, 0.8589], ["La", 0.0536, 0.5577, 0.6572], ["O", 0.5113, 0.0292, 0.9635], ["O", 0.5522, 0.6781, 0.9071]]}, "structure_after_r2scan": {"lattice_angstrom": [[9.228, 5.328, 0.0], [-9.228, 5.328, 0.0], [0.0, 0.0, 45.977]], "sites_fractional": [["Si", 0.9971, 0.4973, 0.5855], ["Si", 0.1597, 0.8308, 0.5964], ["Si", 0.9975, 0.9981, 0.597], ["Si", 0.1681, 0.3384, 0.5959], ["Si", 0.3271, 0.6625, 0.5954], ["Si", 0.3321, 0.1684, 0.5983], ["Si", 0.498, 0.5054, 0.5962], ["Si", 0.668, 0.8333, 0.5978], ["Si", 0.4981, 0.9957, 0.5984], ["Si", 0.6659, 0.3281, 0.5978], ["Si", 0.8305, 0.6643, 0.5958], ["Si", 0.8343, 0.1643, 0.596], ["C", 0.1635, 0.6669, 0.581], ["C", 0.3315, 0.9991, 0.5843], ["C", 0.1657, 0.1675, 0.5836], ["C", 0.332, 0.5006, 0.5813], ["C", 0.498, 0.8307, 0.5836], ["C", 0.5006, 0.3347, 0.5842], ["C", 0.6665, 0.6676, 0.5824], ["C", 0.8324, 0.9986, 0.5825], ["C", 0.6649, 0.1629, 0.5834], ["C", 0.829, 0.4961, 0.5819], ["C", 0.9967, 0.832, 0.5822], ["C", 0.9987, 0.3312, 0.5811], ["Si", 0.167, 0.6677, 0.5399], ["Si", 0.3331, 0.0004, 0.5424], ["Si", 0.167, 0.1667, 0.5421], ["Si", 0.3339, 0.5, 0.541], ["Si", 0.5005, 0.833, 0.5421], ["Si", 0.4997, 0.333, 0.5424], ["Si", 0.6667, 0.6677, 0.5417], ["Si", 0.8325, 0.9989, 0.5417], ["Si", 0.6653, 0.165, 0.5421], ["Si", 0.8314, 0.4991, 0.5402], ["Si", 0.9993, 0.8339, 0.5415], ["Si", 0.9998, 0.3319, 0.5399], ["C", 0.1667, 0.5, 0.5277], ["C", 0.3333, 0.8333, 0.5277], ["C", 0.1667, 1.0, 0.5277], ["C", 0.3333, 0.3333, 0.5277], ["C", 0.5, 0.6667, 0.5277], ["C", 0.5, 0.1667, 0.5277], ["C", 0.6667, 0.5, 0.5277], ["C", 0.8333, 0.8333, 0.5277], ["C", 0.6667, 1.0, 0.5277], ["C", 0.8333, 0.3333, 0.5277], ["C", 0.0, 0.6667, 0.5277], ["C", 0.0, 0.1667, 0.5277], ["Si", 0.1667, 0.5, 0.4865], ["Si", 0.3333, 0.8333, 0.4865], ["Si", 0.1667, 1.0, 0.4865], ["Si", 0.3333, 0.3333, 0.4865], ["Si", 0.5, 0.6667, 0.4865], ["Si", 0.5, 0.1667, 0.4865], ["Si", 0.6667, 0.5, 0.4865], ["Si", 0.8333, 0.8333, 0.4865], ["Si", 0.6667, 1.0, 0.4865], ["Si", 0.8333, 0.3333, 0.4865], ["Si", 0.0, 0.6667, 0.4865], ["Si", 0.0, 0.1667, 0.4865], ["C", 0.1667, 0.6667, 0.4728], ["C", 0.3333, 0.0, 0.4728], ["C", 0.1667, 0.1667, 0.4728], ["C", 0.3333, 0.5, 0.4728], ["C", 0.5, 0.8333, 0.4728], ["C", 0.5, 0.3333, 0.4728], ["C", 0.6667, 0.6667, 0.4728], ["C", 0.8333, 0.0, 0.4728], ["C", 0.6667, 0.1667, 0.4728], ["C", 0.8333, 0.5, 0.4728], ["C", 0.0, 0.8333, 0.4728], ["C", 0.0, 0.3333, 0.4728], ["Si", 0.1667, 0.6667, 0.4317], ["Si", 0.3333, 0.0, 0.4317], ["Si", 0.1667, 0.1667, 0.4317], ["Si", 0.3333, 0.5, 0.4317], ["Si", 0.5, 0.8333, 0.4317], ["Si", 0.5, 0.3333, 0.4317], ["Si", 0.6667, 0.6667, 0.4317], ["Si", 0.8333, 0.0, 0.4317], ["Si", 0.6667, 0.1667, 0.4317], ["Si", 0.8333, 0.5, 0.4317], ["Si", 0.0, 0.8333, 0.4317], ["Si", 0.0, 0.3333, 0.4317], ["C", 1.0, 0.5, 0.4182], ["C", 0.1667, 0.8333, 0.4182], ["C", 0.0, 0.0, 0.4182], ["C", 0.1667, 0.3333, 0.4182], ["C", 0.3333, 0.6667, 0.4182], ["C", 0.3333, 0.1667, 0.4182], ["C", 0.5, 0.5, 0.4182], ["C", 0.6667, 0.8333, 0.4182], ["C", 0.5, 1.0, 0.4182], ["C", 0.6667, 0.3333, 0.4182], ["C", 0.8333, 0.6667, 0.4182], ["C", 0.8333, 0.1667, 0.4182], ["Si", 1.0, 0.5, 0.377], ["Si", 0.1667, 0.8333, 0.377], ["Si", 0.0, 0.0, 0.377], ["Si", 0.1667, 0.3333, 0.377], ["Si", 0.3333, 0.6667, 0.377], ["Si", 0.3333, 0.1667, 0.377], ["Si", 0.5, 0.5, 0.377], ["Si", 0.6667, 0.8333, 0.377], ["Si", 0.5, 1.0, 0.377], ["Si", 0.6667, 0.3333, 0.377], ["Si", 0.8333, 0.6667, 0.377], ["Si", 0.8333, 0.1667, 0.377], ["C", 0.1667, 0.6667, 0.3633], ["C", 0.3333, 0.0, 0.3633], ["C", 0.1667, 0.1667, 0.3633], ["C", 0.3333, 0.5, 0.3633], ["C", 0.5, 0.8333, 0.3633], ["C", 0.5, 0.3333, 0.3633], ["C", 0.6667, 0.6667, 0.3633], ["C", 0.8333, 0.0, 0.3633], ["C", 0.6667, 0.1667, 0.3633], ["C", 0.8333, 0.5, 0.3633], ["C", 0.0, 0.8333, 0.3633], ["C", 0.0, 0.3333, 0.3633], ["H", 0.1667, 0.6667, 0.34], ["H", 0.3333, 0.0, 0.34], ["H", 0.1667, 0.1667, 0.34], ["H", 0.3333, 0.5, 0.34], ["H", 0.5, 0.8333, 0.34], ["H", 0.5, 0.3333, 0.34], ["H", 0.6667, 0.6667, 0.34], ["H", 0.8333, 0.0, 0.34], ["H", 0.6667, 0.1667, 0.34], ["H", 0.8333, 0.5, 0.34], ["H", 0.0, 0.8333, 0.34], ["H", 0.0, 0.3333, 0.34], ["Si", 0.9933, 0.4907, 0.0005], ["Si", 0.1653, 0.8251, 0.9969], ["Si", 0.0024, 0.9991, 0.9957], ["Si", 0.1702, 0.3348, 0.9995], ["Si", 0.3362, 0.6656, 0.9984], ["Si", 0.3375, 0.1738, 0.9996], ["Si", 0.5091, 0.5084, 0.0012], ["Si", 0.6682, 0.8369, 0.0002], ["Si", 0.4979, 0.0047, 0.9992], ["Si", 0.6675, 0.3353, 0.0102], ["Si", 0.8348, 0.6653, 0.0002], ["Si", 0.8337, 0.1658, 0.9994], ["C", 0.1654, 0.6605, 0.0125], ["C", 0.3311, 0.0009, 0.0124], ["C", 0.1677, 0.1668, 0.0126], ["C", 0.3374, 0.5015, 0.0134], ["C", 0.4995, 0.8365, 0.0127], ["C", 0.5016, 0.3369, 0.015], ["C", 0.6721, 0.6726, 0.0146], ["C", 0.8365, 0.0016, 0.0127], ["C", 0.6674, 0.167, 0.0141], ["C", 0.8346, 0.5008, 0.0155], ["C", 0.0023, 0.8329, 0.0122], ["C", 0.0004, 0.33, 0.0138], ["Si", 0.1667, 0.6654, 0.0539], ["Si", 0.3314, 0.999, 0.0538], ["Si", 0.1657, 0.1654, 0.0538], ["Si", 0.3338, 0.5007, 0.0544], ["Si", 0.499, 0.8334, 0.0541], ["Si", 0.4991, 0.3336, 0.0562], ["Si", 0.668, 0.6689, 0.0549], ["Si", 0.8352, 0.0004, 0.0539], ["Si", 0.6668, 0.1657, 0.0558], ["Si", 0.8344, 0.5012, 0.0563], ["Si", 0.0007, 0.8343, 0.0535], ["Si", 0.0008, 0.3323, 0.0545], ["C", 0.1667, 0.5, 0.0683], ["C", 0.3333, 0.8333, 0.0683], ["C", 0.1667, 1.0, 0.0683], ["C", 0.3333, 0.3333, 0.0683], ["C", 0.5, 0.6667, 0.0683], ["C", 0.5, 0.1667, 0.0683], ["C", 0.6667, 0.5, 0.0683], ["C", 0.8333, 0.8333, 0.0683], ["C", 0.6667, 1.0, 0.0683], ["C", 0.8333, 0.3333, 0.0683], ["C", 0.0, 0.6667, 0.0683], ["C", 0.0, 0.1667, 0.0683], ["Si", 0.1667, 0.5, 0.1095], ["Si", 0.3333, 0.8333, 0.1095], ["Si", 0.1667, 1.0, 0.1095], ["Si", 0.3333, 0.3333, 0.1095], ["Si", 0.5, 0.6667, 0.1095], ["Si", 0.5, 0.1667, 0.1095], ["Si", 0.6667, 0.5, 0.1095], ["Si", 0.8333, 0.8333, 0.1095], ["Si", 0.6667, 1.0, 0.1095], ["Si", 0.8333, 0.3333, 0.1095], ["Si", 0.0, 0.6667, 0.1095], ["Si", 0.0, 0.1667, 0.1095], ["C", 0.1667, 0.6667, 0.1232], ["C", 0.3333, 0.0, 0.1232], ["C", 0.1667, 0.1667, 0.1232], ["C", 0.3333, 0.5, 0.1232], ["C", 0.5, 0.8333, 0.1232], ["C", 0.5, 0.3333, 0.1232], ["C", 0.6667, 0.6667, 0.1232], ["C", 0.8333, 0.0, 0.1232], ["C", 0.6667, 0.1667, 0.1232], ["C", 0.8333, 0.5, 0.1232], ["C", 0.0, 0.8333, 0.1232], ["C", 0.0, 0.3333, 0.1232], ["Si", 0.1667, 0.6667, 0.1643], ["Si", 0.3333, 0.0, 0.1643], ["Si", 0.1667, 0.1667, 0.1643], ["Si", 0.3333, 0.5, 0.1643], ["Si", 0.5, 0.8333, 0.1643], ["Si", 0.5, 0.3333, 0.1643], ["Si", 0.6667, 0.6667, 0.1643], ["Si", 0.8333, 0.0, 0.1643], ["Si", 0.6667, 0.1667, 0.1643], ["Si", 0.8333, 0.5, 0.1643], ["Si", 0.0, 0.8333, 0.1643], ["Si", 0.0, 0.3333, 0.1643], ["C", 1.0, 0.5, 0.1779], ["C", 0.1667, 0.8333, 0.1779], ["C", 0.0, 0.0, 0.1779], ["C", 0.1667, 0.3333, 0.1779], ["C", 0.3333, 0.6667, 0.1779], ["C", 0.3333, 0.1667, 0.1779], ["C", 0.5, 0.5, 0.1779], ["C", 0.6667, 0.8333, 0.1779], ["C", 0.5, 1.0, 0.1779], ["C", 0.6667, 0.3333, 0.1779], ["C", 0.8333, 0.6667, 0.1779], ["C", 0.8333, 0.1667, 0.1779], ["Si", 1.0, 0.5, 0.2191], ["Si", 0.1667, 0.8333, 0.2191], ["Si", 0.0, 0.0, 0.2191], ["Si", 0.1667, 0.3333, 0.2191], ["Si", 0.3333, 0.6667, 0.2191], ["Si", 0.3333, 0.1667, 0.2191], ["Si", 0.5, 0.5, 0.2191], ["Si", 0.6667, 0.8333, 0.2191], ["Si", 0.5, 1.0, 0.2191], ["Si", 0.6667, 0.3333, 0.2191], ["Si", 0.8333, 0.6667, 0.2191], ["Si", 0.8333, 0.1667, 0.2191], ["C", 0.1667, 0.6667, 0.2328], ["C", 0.3333, 0.0, 0.2328], ["C", 0.1667, 0.1667, 0.2328], ["C", 0.3333, 0.5, 0.2328], ["C", 0.5, 0.8333, 0.2328], ["C", 0.5, 0.3333, 0.2328], ["C", 0.6667, 0.6667, 0.2328], ["C", 0.8333, 0.0, 0.2328], ["C", 0.6667, 0.1667, 0.2328], ["C", 0.8333, 0.5, 0.2328], ["C", 0.0, 0.8333, 0.2328], ["C", 0.0, 0.3333, 0.2328], ["H", 0.1667, 0.6667, 0.256], ["H", 0.3333, 0.0, 0.256], ["H", 0.1667, 0.1667, 0.256], ["H", 0.3333, 0.5, 0.256], ["H", 0.5, 0.8333, 0.256], ["H", 0.5, 0.3333, 0.256], ["H", 0.6667, 0.6667, 0.256], ["H", 0.8333, 0.0, 0.256], ["H", 0.6667, 0.1667, 0.256], ["H", 0.8333, 0.5, 0.256], ["H", 0.0, 0.8333, 0.256], ["H", 0.0, 0.3333, 0.256], ["La", 0.2189, 0.0061, 0.937], ["O", 0.5634, 0.0861, 0.9012], ["O", 0.3279, 0.2319, 0.8254], ["O", 0.1733, 0.3432, 0.9641], ["La", 0.504, 0.0848, 0.7359], ["O", 0.5718, 0.9401, 0.6984], ["La", 0.3984, 0.4377, 0.929], ["O", 0.2251, 0.7255, 0.6869], ["O", 0.8166, 0.1664, 0.9639], ["La", 0.8648, 0.4399, 0.7989], ["N", 0.8719, 0.3576, 0.8993], ["O", 0.1452, 0.8105, 0.6314], ["O", 0.4913, 0.522, 0.6313], ["O", 0.5921, 0.6506, 0.6958], ["N", 0.2005, 0.3593, 0.762], ["O", 0.9142, 0.2681, 0.8189], ["La", 0.6861, 0.0534, 0.7993], ["La", 0.4114, 0.4083, 0.7347], ["O", 0.7406, 0.2321, 0.7612], ["La", 0.0877, 0.2073, 0.8066], ["O", 0.9197, 0.7436, 0.888], ["O", 0.5191, 0.9002, 0.7656], ["O", 0.5163, 0.6192, 0.7661], ["O", 0.0947, 0.956, 0.6889], ["La", 0.8357, 0.805, 0.7931], ["O", 0.3025, 0.307, 0.6919], ["O", 0.3205, 0.5522, 0.8247], ["O", 0.6625, 0.28, 0.8402], ["La", 0.7914, 0.7695, 0.933], ["La", 0.1307, 0.5942, 0.9343], ["La", 0.0827, 0.1929, 0.6653], ["N", 0.8961, 0.8066, 0.7434], ["O", 0.5351, 0.5176, 0.9666], ["O", 0.8795, 0.0518, 0.7738], ["N", 0.057, 0.9554, 0.8143], ["O", 0.4494, 0.253, 0.7649], ["La", 0.7657, 0.1547, 0.8697], ["La", 0.8596, 0.7924, 0.6678], ["O", 0.8573, 0.1759, 0.6309], ["La", 0.5127, 0.7122, 0.8615], ["O", 0.2961, 0.6542, 0.6299], ["La", 0.7101, 0.1505, 0.6679], ["La", 0.9585, 0.9602, 0.865], ["O", 0.3353, 0.1742, 0.6342], ["O", 0.8293, 0.639, 0.9655], ["O", 0.28, 0.7109, 0.8871], ["La", 0.0546, 0.7128, 0.7264], ["O", 0.7537, 0.5675, 0.8098], ["La", 0.0719, 0.0357, 0.7345], ["La", 0.6771, 0.8435, 0.7316], ["N", 0.0056, 0.9994, 0.9579], ["La", 0.4697, 0.7327, 0.6644], ["O", 0.8969, 0.0635, 0.7069], ["La", 0.4422, 0.1864, 0.8677], ["La", 0.4974, 0.4496, 0.8075], ["La", 0.6925, 0.2892, 0.9368], ["La", 0.7721, 0.513, 0.8681], ["La", 0.2973, 0.9706, 0.6664], ["O", 0.2043, 0.0168, 0.8844], ["O", 0.3622, 0.2052, 0.9645], ["O", 0.5599, 0.5331, 0.8546], ["O", 0.1608, 0.3577, 0.6304], ["O", 0.5673, 0.364, 0.905], ["O", 0.025, 0.1959, 0.8647], ["O", 0.9954, 0.9918, 0.6324], ["O", 0.5244, 0.1891, 0.6904], ["O", 0.3432, 0.6638, 0.9625], ["La", 0.3027, 0.6206, 0.7782], ["O", 0.0517, 0.5436, 0.7615], ["O", 0.2482, 0.9461, 0.745], ["La", 0.116, 0.445, 0.8634], ["O", 0.7205, 0.8996, 0.8337], ["O", 0.5, 0.9906, 0.6343], ["O", 0.1908, 0.4188, 0.9078], ["O", 0.7948, 0.9792, 0.9019], ["La", 0.9898, 0.1946, 0.9308], ["N", 0.1706, 0.8078, 0.9599], ["O", 0.9121, 0.6183, 0.6864], ["O", 0.9647, 0.3478, 0.6877], ["O", 0.3831, 0.9605, 0.833], ["O", 0.0042, 0.5727, 0.8419], ["O", 0.6655, 0.8399, 0.9647], ["O", 0.8273, 0.6432, 0.6306], ["La", 0.9628, 0.2963, 0.7369], ["O", 0.955, 0.461, 0.9659], ["La", 0.5229, 0.8767, 0.931], ["La", 0.5277, 0.3858, 0.6633], ["La", 0.2941, 0.0364, 0.7959], ["O", 0.6768, 0.3263, 0.6333], ["O", 0.673, 0.8345, 0.6335], ["La", 0.1728, 0.8053, 0.8596], ["La", 0.0486, 0.5609, 0.6566], ["O", 0.5097, 0.032, 0.9641], ["O", 0.5456, 0.6786, 0.9093]]}, "definitions": "The barrier for holes is the channel's valence edge less the insulator's, and that for electrons is the insulator's conduction edge less the channel's. By our own rule, the glass's valence edge passes over one filled level for every 20 anions, which in oxides usually puts it 0.2 to 0.7 eV under the highest, and with nitrogen can put it further. Its conduction edge passes over up to as many empty levels that are spread over fewer than ten atoms.", "run_times": ["r²SCAN and HSE06 on the channel's crystal (8 atoms): 8 s on 16 vCPUs (Intel Xeon).", "melt, quench and vibrations of the glass with PET-MAD, 6 runs (90 atoms): 1,530 to 3,086 s each on 4 vCPUs (AMD EPYC).", "r²SCAN relaxation of the glass in the DFT code, 6 runs (90 atoms): 169 to 448 s each on 16 vCPUs (AMD EPYC, Intel Xeon).", "levels of the glass in the DFT code, once with HSE06 and twice with dielectric-dependent PBE0, 6 runs (90 atoms): 265 to 980 s each on 16 vCPUs (AMD EPYC, Intel Xeon).", "melt and quench of the insulator on the channel with PET-MAD, 10 runs (262 atoms): 1,226 to 5,669 s each on 16 vCPUs (AMD EPYC, Intel Xeon).", "r²SCAN relaxation of the stack in the DFT code, 10 runs (358 atoms): 245 to 482 s each on 16 vCPUs (AMD EPYC, Intel Xeon)."]}